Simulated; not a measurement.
{"formula": "AgInZrBr6", "space_group": "P-31c", "property": "Bader charges", "method": {"name": "r²SCAN+rVV10, with Bader's analysis of the density", "program": "our DFT code", "known_error": "In our tests on over 100 crystals, our DFT code's and VASP's mean charges of an element differed by 0.01 e in the median, and by about 0.3 e at most, in perchlorates, where our DFT code's match a calculation with all the electrons."}, "notes": ["A Bader charge is not an oxidation state: in a salt it's usually smaller, and in an alloy it also counts how the atoms share the space.", "Our own script averages the atoms' charges, and gives any maximum of the density on a bond between two like atoms of a non-metal or metalloid to those atoms.", "The remaining notes are on the crystal's structure and ground state.", "r²SCAN+rVV10 puts Cu's and Ag's filled d levels too high, so such a compound's gap is typically 1 to 2 eV too narrow, and can close."], "structure": {"cell": {"a": 7.165, "c": 13.224}, "sites": [["Ag", "2c", "1/3", "2/3", 0.25], ["In", "2b", 0, 0, 0], ["Zr", "2d", "2/3", "1/3", 0.25], ["Br", "12i", 0.0223, 0.3826, 0.6328]], "relaxed_in": "r²SCAN+rVV10", "starting_structure": "a calculated one from the Alexandria database"}, "values": {"mean_charges_e": {"Ag": 0.55, "In": 0.79, "Zr": 2.26, "Br": -0.6}, "mean_basin_volumes_Å3": {"Ag": 20.2, "In": 30.2, "Zr": 12.9, "Br": 37.7}}, "ground_state": {"method": "r²SCAN+rVV10", "program": "our DFT code", "energy_above_hull_meV_per_atom": 78, "magnetic_order": "none"}, "run_times": {"this_property": ["Our DFT code, r²SCAN+rVV10 single point with Bader charges (18 atoms, 75 k-points): 10 s on 16 vCPUs (Intel Xeon)."]}}